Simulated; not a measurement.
{"formula": "Mg4IrGe", "space_group": "C2/c", "property": "relaxed structure and formation energy", "method": {"name": "r²SCAN", "program": "dft", "known_error": "On alloys and other crystals with few anions or none in our tests, it missed measured formation enthalpies by 0.05 eV per atom and volumes by 1.5% on average. Its competing phases and elements may have used any of our builds. Put on one zero, their energies agreed within 0.13 meV per atom in nine of ten, but about one magnetic run in fifty ended in another state."}, "notes": ["A learned potential took the relaxation's first steps, and DFT finished it. No distortion of lower symmetry was looked for, except any that an order of spins or orbitals brings, so the crystal may be unstable against one.", "The values with spin–orbit coupling rest on a further run, with no atom moved. All the others leave it out.", "The hull is built from a list of measured and predicted phases of these elements, in the same method. Most of those were relaxed by a learned potential and then loosely by DFT, which in a few left the potential's cell as it was.", "In our tests the cohesive energies of 22 transition metals missed by 0.4 eV per atom on average, and a compound carries its elements' errors in proportion.", "The states at the Fermi level are averaged over about 0.1 eV.", "A label such as Mg1 counts that element's sites, in the structure's order.", "The formation energy is relative to hcp Mg, fcc Ir and diamond Ge.", "Our list of phases has no other structure of this formula, so none was compared."], "values": {"formation_energy_eV_per_atom": -0.244, "energy_above_hull_meV_per_atom": 146, "cohesive_energy_eV_per_atom": 3.22, "band_gap_eV": 0.0, "states_at_fermi_level_per_eV_per_atom": 0.54, "unenhanced_sommerfeld_coefficient_mJ_per_K2_per_mol_of_atoms": 1.27, "density_g_per_cm3": 4.87, "volume_Å3_per_atom": 20.57, "magnetic_order": "none", "kind_of_order_is_decided_in_this_method": false, "formation_energy_with_spin_orbit_eV_per_atom": -0.243, "band_gap_with_spin_orbit_eV": 0.0, "states_at_fermi_level_with_spin_orbit_per_eV_per_atom": 0.52, "dimensions_of_bonding": 3, "is_polar": false, "nearest_neighbours_Å": {"Mg–Ir": 2.62, "Mg–Ge": 2.74}, "neighbours": {"Mg1": "2 Ir at 2.62 and 2.71 Å, 2 Ge at 2.77 and 2.86 Å and 8 Mg at 3.06 to 3.45 Å", "Mg2": "2 Ir at 2.63 and 2.68 Å, 2 Ge at 2.74 and 2.90 Å and 6 Mg at 3.06 to 3.34 Å", "Ir": "8 Mg at 2.62 to 2.71 Å and 2 Ir at 2.80 Å", "Ge": "8 Mg at 2.74 to 2.90 Å"}, "lowest_mixture_of_other_formulas": [{"formula": "Mg3Ir", "space_group": "P6_3cm", "share_of_atoms": 0.444, "formation_energy_eV_per_atom": -0.35, "structure_is_from": "the Materials Project"}, {"formula": "Mg2Ge", "space_group": "Fm-3m", "share_of_atoms": 0.333, "formation_energy_eV_per_atom": -0.351, "structure_is_from": "the Materials Project"}, {"formula": "Mg2IrGe", "space_group": "P6_3/mmc", "share_of_atoms": 0.222, "formation_energy_eV_per_atom": -0.527, "structure_is_from": "OQMD"}], "energy_above_that_mixture_meV_per_atom": 146}, "structure": {"cell": {"a": 8.4, "b": 12.176, "c": 5.587, "beta": 120.22}, "sites": [["Mg", "8f", 0.1198, 0.1723, 0.0766], ["Mg", "8f", 0.2037, 0.4441, 0.2746], ["Ir", "4e", 0, 0.009, 0.25], ["Ge", "4e", 0, 0.6404, 0.25]], "relaxed_in": "r²SCAN", "before_relaxation": {"source": "a guess, made by putting other elements into a known structure and scaling its cell", "space_group": "C2/c", "cell": {"a": 8.101, "b": 12.417, "c": 5.436, "beta": 113.45}, "sites": [["Mg", "8f", 0.1139, 0.1667, 0.0644], ["Mg", "8f", 0.2155, 0.4346, 0.3349], ["Ir", "4e", 0, 0.0016, 0.25], ["Ge", "4e", 0, 0.6349, 0.25]]}}, "notes_on_the_results": {"notes": ["Without a learned potential's first steps, DFT ends in a similar structure, which isn't clearly lower.", "No lower state came from starting with parallel or opposed spins. The first, coarse run had moments, which died in the relaxation.", "Without a learned potential's first steps, moments of up to 0.47 μB survive, but gain under 1 meV per atom."]}, "run_times": {"relaxation_and_ground_state": ["The learned potential PET-MAD, first guess at the structure, which DFT may not use (12 atoms): 12 s on 4 vCPUs (AMD EPYC).", "r²SCAN single point, 6 runs (12 atoms): from 13 s (147 k-points, light settings) to 16 s (45 k-points, spin-polarised) on 4 vCPUs (AMD EPYC), summing to 86 s.", "r²SCAN single point, 25 runs: from 7 s (12 atoms, 200 k-points, light settings) to 66 s (24 atoms, 180 k-points, spin-polarised) on 16 vCPUs, summing to 9.0 min.", "r²SCAN relaxation, 4 runs (12 atoms, spin-polarised): from 18 s (60 k-points, 6 steps) to 30 s (175 k-points, 5 steps) on 16 vCPUs, summing to 1.7 min.", "r²SCAN single point (12 atoms, 147 k-points, spin-polarised, light settings): 77 s on 16 vCPUs (AMD EPYC).", "r²SCAN single point with band energies (12 atoms, 192 k-points, bands at 266 k-points): 26 s on 16 vCPUs (AMD EPYC).", "r²SCAN single point with density of states (12 atoms, 90 k-points, 720-point k-mesh for the density of states): 12 s on 16 vCPUs (AMD EPYC).", "r²SCAN+SOC single point with density of states (12 atoms, 90 k-points, 720-point k-mesh for the density of states): 41 s on 16 vCPUs (AMD EPYC).", "Together these used 3.7 vCPU-hours."]}}